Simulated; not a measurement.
{"formula": "Mg(ClO4)2·2H2O", "space_group": "C2/m", "property": "band gap under pressure", "method": {"name": "r²SCAN+rVV10, from cells of slightly less and more volume with the shape and atoms relaxed, at 0 K", "program": "dft", "known_error": "In our tests of r²SCAN on nine mostly stiff crystals without moments, the gap's dE/d ln V was on average 1.0 eV from the measured one and its dE/dP 7 meV per GPa, though a soft crystal's error per GPa can be many times that."}, "notes": ["Its molecules, chains or layers are only weakly bound to one another, so the modulus, and any slope per GPa, is rough.", "The remaining notes are on the crystal's structure and ground state.", "The gap in r²SCAN+rVV10 is typically 20 to 30% too narrow, by our tests."], "caution": "Some of these results are doubtful; see the notes after them.", "values": {"gap_slope_with_pressure_meV_per_GPa": 87.9, "gap_slope_with_log_volume_eV": -1.61, "least_direct_gap_slope_with_log_volume_eV": -2.26, "hydrostatic_bulk_modulus_GPa": 18.3}, "structure": {"cell": {"a": 13.952, "b": 5.232, "c": 5.235, "beta": 108.27}, "sites": [["Mg", "2a", 0, 0, 0], ["H", "8j", 0.1539, 0.1484, 0.8249], ["Cl", "4i", 0.3754, 0, 0.6743], ["O", "4i", 0.1207, 0, 0.8675], ["O", "4i", 0.3244, 0, 0.8736], ["O", "4i", 0.3062, 0, 0.4061], ["O", "8j", 0.0598, 0.2756, 0.2922]], "relaxed_in": "r²SCAN+rVV10", "starting_structure": "a calculated one from the Materials Project"}, "ground_state": {"method": "r²SCAN+rVV10", "program": "dft", "energy_above_hull_meV_per_atom": 47, "band_gap_eV": 6.45, "magnetic_order": "none"}, "notes_on_the_results": {"notes": ["With 2% less and more volume (steps of 0.02 in ln V), and the shape and atoms relaxed, the pressure changes by +0.41 and −0.32 GPa, which is a bulk modulus of 18.3 GPa. Each 1% of volume changes a by 0.32%, b by −0.04% and c by 0.49%, and the angles too.", "The r²SCAN+rVV10 gap changes by +37 meV when squeezed and by −28 meV when stretched, so dE/d ln V is −1.61 eV and dE/dP is 87.9 meV per GPa.", "The least direct gap changes by +46 meV when squeezed and by −44 meV when stretched, so its dE/d ln V is −2.26 eV and its dE/dP is 123.3 meV per GPa.", "A small strain leads to a lower energy, so the structure may be unstable, and these results are for it with its symmetry kept."]}, "run_times": {"this_property": ["r²SCAN+rVV10 relaxation in a fixed cell, 9 runs (17 atoms, 200 k-points): from 7 s (1 step) to 27 s (5 steps) on 16 vCPUs (AMD EPYC), summing to 2.9 min.", "r²SCAN+rVV10 single point with band energies, 3 runs (17 atoms, 60 k-points): from 7 s (bands at 63 k-points) to 8 s (bands at 66 k-points) on 16 vCPUs (AMD EPYC), summing to 22 s.", "Together these used 51 vCPU-minutes."]}}